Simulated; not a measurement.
{"formula": "NaBr", "space_group": "Fm-3m", "property": "relaxed structure and ground state", "method": {"name": "OFR2", "program": "VASP 6.6.1", "in_general": "The crystal is relaxed with density functional theory in VASP, a plane-wave PAW code, using OFR2, a meta-GGA functional that takes the density's Laplacian in place of the orbitals' kinetic energy, with spin. DFT starts from a learned potential's guess (PET-MAD or PET-OMat) where that lies near the starting structure, and from the starting structure too where the guess goes far. A few collinear magnetic orders are tried wherever a moment survives, and the relaxation keeps the starting symmetry unless such an order lowers it. All this is at 0 K, for perfectly ordered crystals, without zero-point energy, spin–orbit coupling, a Hubbard U or long-range dispersion forces. VASP gives the energies, forces and stresses, and our own optimiser moves the atoms and the cell, with the stress corrected for the finite cutoff. In our tests 14 of 17 magnets with up to four atoms gave a result, for 4 to 38 core-hours each, and most larger ones hadn't after three hours on 16 CPUs. Its stress missed its energy's slope by enough to move the volumes of elemental H, Mn and Fe by 4 to 5%, and its forces on Zr were noisy by up to 0.08 eV/Å. Two elements that it doesn't take here converged in it to energies that seem too low by over 0.1 eV per atom, and a compound could do the same.", "caveats": ["In our tests this functional took one or more elements, which it isn't run on, to energies that seem too low by over 0.1 eV per atom. A compound could do the same."]}, "values": {"volume_Å3_per_atom": 25.21, "density_g_per_cm3": 3.39, "formation_energy_eV_per_atom": -1.636, "band_gap_eV": 4.56, "least_direct_gap_eV": 4.56, "magnetic_order": "none"}, "structure": {"cell": {"a": 5.864}, "sites": [["Na", "4a", 0, 0, 0], ["Br", "4b", 0.5, 0.5, 0.5]], "relaxed_in": "OFR2", "starting_structure": "a measured one from the Crystallography Open Database", "before_relaxation": {"space_group": "Fm-3m", "cell": {"a": 5.974}, "sites": [["Na", "4a", 0, 0, 0], ["Br", "4b", 0.5, 0.5, 0.5]]}}, "measured": ["Measured at 305 K: a = 5.974 Å (Deshpande, Acta Crystallographica, 1961; COD 9007464). The relaxed volume is 5.4% smaller."], "notes_on_the_results": {"notes": ["Relaxed NaBr: space group Fm-3m, 2 atoms in the primitive cell, 25.21 Å³ per atom, 3.39 g/cm³", "Neighbours: Na has 6 Br at 2.93 Å [NaBr₆ octahedron]. Br has 6 Na at 2.93 Å.", "Formation energy: −1.636 eV per atom, from bcc Na (space group Im-3m) and solid Br₂ (space group Cmce).", "Magnetism: no moments survive from a start with parallel spins.", "Band gap (OFR2): 4.56 eV, direct, at Γ."]}, "run_times": {"this_calculation": ["VASP, OFR2 single point, 2 runs (2 atoms): 22 s (5×5×5 k-mesh, spin-polarised, light settings) and 31 s (7×7×7 k-mesh) on 4 vCPUs (Intel Xeon).", "The learned potential PET-OMat, finite-difference Hessian to precondition DFT's relaxation (2 atoms): 9 s on 4 vCPUs (AMD EPYC).", "VASP, OFR2 relaxation (2 atoms, 5×5×5 k-mesh, 3 steps): 87 s on 4 vCPUs (AMD EPYC).", "VASP, OFR2 single point with band energies (2 atoms, 6×6×6 k-mesh, bands at 47 k-points): 74 s on 4 vCPUs (AMD EPYC).", "Together these used 15 vCPU-minutes."]}}